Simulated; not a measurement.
{"formula": "WCr2Al", "space_group": "Fm-3m", "property": "orbital make-up of the electronic states", "method": {"name": "r²SCAN, with Löwdin's projections of the states", "program": "our DFT code", "known_error": "In our tests on 61 crystals, our DFT code and VASP agreed within 0.05 eV on a centre and 1 point on a share nine times in ten, but another choice of orbitals often changes a share by 10 to 60% of itself, and typically moves a centre by 0.1 eV, or by 0.3 for an early metal's d and 0.7 for a metal's p."}, "notes": ["Our DFT code projects the states on free atoms' orbitals, made orthogonal by Löwdin's method, and our own script averages over energy, so counts and shares are approximate.", "A shell's centre is the mean energy of the middle 80% of its filled states, over all its element's atoms, and its marks are the means around their 10% and 90% points. Its count includes its share of the bonds, so a formally empty shell has one too.", "Energies are from the Fermi level, and states are counted down to −17 eV. A shell may have gaps between its marks, so its centre is a mean and needn't be a level. Weight in a distant band can pull a mark far out, and the centre too.", "Densities of states are of both spins, and are converged to about 5%, except beside narrow peaks and in dips. Those at the Fermi level are averaged over about 0.1 eV, so beside a steep edge they take in its tail.", "The rest of the states lies in shells that aren't named, such as most elements' outer s, or in no orbital, as between the atoms. Most metals' empty p shells aren't projected on, so their neighbours' counts and shares take in part of that weight.", "These states are calculated without spin–orbit coupling, which would split W 5d.", "The remaining notes are on the crystal's structure and ground state.", "r²SCAN puts the magnetic metals Cr, Fe and Co too low in energy beside many of their compounds, so one that has been made can seem unstable, most of all where that element is among its competing phases.", "The magnetic orders were compared without spin–orbit coupling, which is strong on W, and can change which is lowest.", "r²SCAN can give a metal moments that are too large, or that the real one lacks, and can choose the wrong order."], "structure": {"cell": {"a": 6.022}, "sites": [["W", "4a", 0, 0, 0], ["Cr", "8c", 0.25, 0.25, 0.25], ["Al", "4b", 0.5, 0.5, 0.5]], "relaxed_in": "r²SCAN", "starting_structure": "a calculated one from the Alexandria database"}, "values": {"filled_shells": {"W 5d": {"electrons_per_atom": 4.9, "centre_eV": -2.95, "lower_mark_eV": -5.0, "upper_mark_eV": -1.6}, "Cr 3d": {"electrons_per_atom": 5.2, "centre_eV": -2.27, "lower_mark_eV": -4.4, "upper_mark_eV": -0.9}, "Al 3p": {"electrons_per_atom": 2.4, "centre_eV": -3.51, "lower_mark_eV": -6.1, "upper_mark_eV": -1.2}}, "states_at_the_fermi_level_per_eV_per_atom": 0.088, "mean_states_per_eV_per_atom_in_ranges_from_the_fermi_level": {"−1.5 to 0 eV": 0.74, "−0.3 to 0 eV": 0.14, "0 to 0.3 eV": 0.2, "0 to 1.5 eV": 0.82}, "shares_at_the_fermi_level_percent": {"Cr 3d": 70, "W 5d": 17, "Al 3p": 5, "the rest": 9}, "states_at_the_fermi_level_per_eV_per_atom_of_its_element": {"W 5d": 0.059, "Cr 3d": 0.12, "Al 3p": 0.017}}, "ground_state": {"method": "r²SCAN", "program": "our DFT code", "energy_above_hull_meV_per_atom": 62, "magnetic_order": "ferrimagnetic"}, "notes_on_the_results": {"notes": ["Within 1.5 eV of the Fermi level the density of states, per eV and atom and averaged over about 0.1 eV, is highest (1.77) at −1.40 eV. Within 1.5 eV of the Fermi level it is lowest (0.077) at +0.05 eV."]}, "run_times": {"this_property": ["Our DFT code, r²SCAN single point with density of states (4 atoms, 10×10×10 k-mesh, 19×19×19 k-mesh for the density of states, spin-polarised): 24 s on 4 vCPUs (AMD EPYC)."]}}